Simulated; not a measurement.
{"formula": "LaRhIr", "space_group": "Imma", "property": "electron–phonon coupling and superconductivity", "method": {"name": "Harmonic phonons and their coupling to the electrons by linear response in PBEsol, with spin–orbit coupling, and then the isotropic Eliashberg equations, with an assumed μ* of 0.13, the conventional value (arXiv:cond-mat/9604124), which we take at the phonons' root mean square energy", "program": "dft", "known_error": "In our tests on 11 heavy superconductors it gave 0.4 to 3.4 times the measured transition temperatures, and typically 0.8 times."}, "notes": ["The mesh of phonons stands for a supercell 13 Å wide. The electrons' smearing of 0.4 eV, with which the phonons were calculated, can hide a weak charge-density wave. For the sums over the Fermi surface, the phonons and their coupling were interpolated onto a much denser mesh.", "With an eighth of the points on the mesh for the Fermi surface, λ comes out within 1%. The full mesh's density of states is within 3% of the converged one. The phonons' own mesh wasn't refined. At q = (0, 0.5, 0.5) and q = (0.5, 0, 0.5) in the reciprocal axes of the cell that is given, where a distortion would double the primitive cell, the phonons are merely interpolated, so an instability there could be missed.", "A transition temperature of zero means that none was found down to 0.1 K.", "It's in PBEsol since we don't run r²SCAN's linear response with spin–orbit coupling."], "caution": "Some of these results are doubtful; see the notes after them.", "structure": {"cell": {"a": 5.406, "b": 5.431, "c": 7.706}, "sites": [["La", "4e", 0, 0.25, 0.6241], ["Rh", "4a", 0, 0, 0], ["Ir", "4c", 0.25, 0.25, 0.25]], "relaxed_in": "r²SCAN", "starting_structure": "a calculated one from the Open Quantum Materials Database"}, "values": {"electron_phonon_coupling_lambda": 0.35, "lambda_by_the_element_that_moves": {"La": 0.11, "Rh": 0.11, "Ir": 0.13}, "three_lowest_branches_share_of_lambda_percent": 21, "most_strongly_coupled_share_of_the_zone_that_gives_half_of_lambda_percent": 41, "superconducting_temperature_K": 0.0, "superconducting_temperature_at_other_mu_star_K": {"0.10": 0.22, "0.16": 0}, "superconducting_temperature_anisotropic_K": 0.0, "sommerfeld_coefficient_with_phonon_enhancement_mJ_per_K2_per_mol_of_formula_units": 5.0, "states_of_both_spins_at_fermi_level_per_eV_per_atom": 0.52, "plasma_energy_eV": 2.5, "root_mean_square_fermi_speed_1e6_m_per_s": 0.29, "coupling_weighted_logarithmic_mean_phonon_energy_meV": 12, "coupling_weighted_root_mean_square_phonon_energy_meV": 14, "lambda_times_mean_square_phonon_energy_meV2": 70, "phonon_energy_below_which_half_of_lambda_lies_meV": 12, "highest_phonon_energy_meV": 28}, "ground_state": {"method": "r²SCAN", "program": "dft", "energy_above_hull_meV_per_atom": 0, "magnetic_order": "none"}, "notes_on_the_results": {"notes": ["The values aren't for the structure given, but for the one to which it relaxes again in PBEsol without spin–orbit coupling, where its volume is 2.7% smaller."]}, "run_times": {"this_property": ["PBEsol single point, 2 runs (6 atoms): 4 s (72 k-points) and 11 s (9×9×9 k-mesh) on 4 vCPUs (Intel Xeon).", "PBEsol relaxation (6 atoms, 7×7×7 k-mesh, 5 steps): 13 s on 4 vCPUs (Intel Xeon).", "PBEsol+SOC DFPT electron–phonon coupling with its ground state, Boltzmann resistivity and Eliashberg equations (6 atoms, 432 k-points, 16-point q-mesh, 8,192-point fine k- and q-mesh): 7.1 h on 60 vCPUs (Intel Xeon).", "Together these used 428 vCPU-hours."]}}